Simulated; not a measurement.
{"formula": "Cu3Ti2Ta2O12", "space_group": "C2/m", "property": "surface energy and band edges", "of": {"face": "(0 1 0)", "terminations": ["Cu3O4, with 4 O at 1.38 Å beneath it as cut", "4 O, with Ti2Ta2 at 0.48 Å beneath it as cut"]}, "method": {"name": "r²SCAN on a slab", "program": "dft"}, "notes": ["The cut breaks 7.2 Cu–O (1.95 Å), 3.6 Ta–O (1.98 Å) and 3.6 Ti–O (1.98 Å) bonds per nm², besides 7.2 Cu–O (2.75 Å) contacts, for the two new faces together.", "The slab's two sides differ, so its energy and stress are their means, and any pair of numbers is in the order of the terminations.", "The slab is bare and stoichiometric. A learned potential (PET-OMat) chose its cut.", "The values leave out spin–orbit coupling.", "The remaining notes are on the crystal's structure and ground state.", "r²SCAN can choose the wrong magnetic order, or give one to a crystal that really has none."], "caution": "Some of these results are doubtful; see the notes after them.", "structure": {"cell": {"a": 10.456, "b": 7.441, "c": 7.433, "beta": 134.67}, "sites": [["Cu", "2a", 0, 0, 0], ["Cu", "2b", 0, 0.5, 0], ["Cu", "2c", 0, 0, 0.5], ["Ti", "4e", 0.25, 0.25, 0], ["Ta", "4f", 0.25, 0.25, 0.5], ["O", "4i", 0.3155, 0, 0.0034], ["O", "4i", 0.3201, 0, 0.6305], ["O", "8j", 0.0004, 0.1886, 0.6826], ["O", "8j", 0.1887, 0.1824, 0.1885]], "relaxed_in": "r²SCAN", "starting_structure": "a calculated one from the Materials Project", "slab": {"atoms": 114, "thickness_A": 22.3, "surface_cell": {"a": 7.43, "b": 7.44, "gamma": 89.4}}}, "values": {"mean_surface_energy_J_per_m2": null, "ionisation_energy_eV": null, "electron_affinity_eV": null}, "ground_state": {"method": "r²SCAN", "program": "dft", "energy_above_hull_meV_per_atom": 24, "magnetic_order": "antiferromagnetic"}, "notes_on_the_results": {"notes": ["As cut, the slab has an electric field inside, from a polar cut or from charge that passes between its sides, and it wasn't relaxed. Another termination of this face needn't have one. Such a field tilts a slab's levels, and makes its energy depend on its thickness. So its figures are unreliable, and none is given as a value.", "The remaining notes are on the crystal's structure and ground state.", "Without a U, the gap in r²SCAN of a compound with moments on an open d shell can be several times too narrow."], "on_the_method": {"known_error": "None applies, since it gives no value."}}, "run_times": {"this_property": ["The learned potential PET-OMat, first guess at the structure, which DFT may not use (38 atoms): 8 s on 4 vCPUs (Intel Xeon).", "The learned potential PET-OMat, screening and relaxations of candidate slabs, 6 runs: from 97 s (at most 96 atoms, 1 face) to 6.5 min (at most 96 atoms, 7 faces) on 16 vCPUs, summing to 22 min.", "r²SCAN single point, 20 runs (spin-polarised): from 12 s (38 atoms, 30 k-points) to 10 min (114 atoms, 64 k-points, cell with vacuum) on 16 vCPUs, summing to 47 min.", "r²SCAN single point, 2 runs (114 atoms, 48 k-points, spin-polarised, cell with vacuum): 9.6 to 11 min each on 32 vCPUs (Intel Xeon).", "r²SCAN relaxation in a fixed cell, 2 runs (spin-polarised, cell with vacuum): 1.8 min (76 atoms, 6 k-points, 8 steps) and 2.8 min (114 atoms, 9 k-points, 7 steps) on 16 vCPUs (AMD EPYC).", "r²SCAN single point with band energies, 2 runs (spin-polarised): 14 s (38 atoms, 3×3×3 k-mesh, bands at 1 k-point) and 3.3 min (114 atoms, 12 k-points, bands at 14 k-points, cell with vacuum) on 16 vCPUs (AMD EPYC).", "HSE06 single point with band energies (38 atoms, 3×3×3 k-mesh, bands at 7 k-points, spin-polarised): 75 s on 32 vCPUs (AMD EPYC).", "HSE06 single point (76 atoms, 6 k-points, spin-polarised, cell with vacuum): 9.2 min on 16 vCPUs (AMD EPYC).", "Together these used 35 vCPU-hours.", "These runs were for 5 cuts of its faces together."]}}